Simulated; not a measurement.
{"title": "Ligand's substitution by a radical, on β-Si₃N₄(0001) with 6.0 NH₂ and 6.0 NH per nm²: first SiHCl₃ binds at N–H and loses Cl as HCl; and in this step the radical NH₂ replaces the grafted group's H, which leaves as a radical", "sort": "ligand's substitution by a radical", "process": "Steps of this sort occur in a plasma's half-cycle of atomic layer deposition. These molecules and this surface are one of many combinations that were calculated for comparison, and need not be a working process.", "equation": "N–SiHCl₂* + NH₂ → N–SiCl₂(NH₂)* + H", "notation": "A star marks what is bound to the surface. The atoms before a grafted atom count the surface's hydrogens that its ligands have taken, and it may be bonded to more.", "surface": "β-Si₃N₄(0001) with 6.0 NH₂ and 6.0 NH per nm², carrying the product of N–H* + SiHCl₃ → N–SiHCl₂* + HCl. Its Si atom is bonded to one NH of the face's own", "molecules": ["SiHCl₃, trichlorosilane (TCS)", "NH₂, amino radical"], "series": [{"series": "on β-Si₃N₄(0001) with 6.0 NH₂ and 6.0 NH per nm²: first a precursor of Si binds at N–H and loses Cl as HCl; and in this step the radical NH₂ replaces the grafted group's H, which leaves as a radical", "what_changes": "the rest of the precursor", "here": "SiHCl₃"}, {"series": "on β-Si₃N₄(0001) with 6.0 NH₂ and 6.0 NH per nm²: first SiHCl₃ binds at N–H and loses Cl as HCl; and in this step the radical NH₂ replaces the grafted group's L, which leaves as a radical", "what_changes": "which ligand L reacts", "here": "H"}, {"series": "on β-Si₃N₄(0001) with 6.0 NH₂ and 6.0 NH per nm²: first SiHCl₃ binds at N–H and loses Cl as HCl; and in this step the radical R replaces the grafted group's H, which leaves as a radical", "what_changes": "the radical R", "here": "NH₂"}], "method": {"slab": "The slab was cut from the bulk crystal, with five atomic planes. Its lowest layers are held at the bulk's places, and their cut bonds are capped with H. Its top was annealed with the learned potential PET-MAD-S 1.6, and r²SCAN+rVV10 then chose among several forms. The cell has r²SCAN+rVV10's own lattice constants. The crystal's own narrow channels run straight through the slab, to its held back. For this record DFT relaxed all but the 60 held atoms of the slab's 162 (Si₄₆N₆₉H₄₅Cl₂), in a periodic cell of 13.16 by 13.16 Å at 120° (1.50 nm²) that is 25 Å high.", "dft": "Plane-wave PAW DFT in our DFT code, with a cutoff of 510 eV (around which the plane waves fade out), the Γ point alone, Gaussian smearing of 0.01 eV and a dipole correction. Each gas is one molecule in a box, at the same cutoff. Structures were converged on r²SCAN+rVV10's own forces, to 0.03 eV/Å unless a doubt says otherwise, by our optimiser, in which a learned potential only chooses the next point. Each energy is then a single point with a search for lower electronic states, magnetic ones included. The values in HSE06-D3(BJ), rev-vdW-DF2, RPBE and ωB97M-V are such single points on r²SCAN+rVV10's structures, and not those methods' own minima or saddles. RPBE has no dispersion term, so can put a state that dispersion binds, as it does a large adsorbed molecule, far too high.", "search": "Paths were searched with the potential PET-MAD (PET-MAD-S 1.6, learned from r²SCAN without spin), with D3(BJ) added. From 1 choice of reacting atoms it relaxed 288 poses with the bonds half made, tried to climb from 42 of them to saddles, and drove the bonds from 52 other starts, and found 2 paths, repeats included. 2 of the lowest paths were then tried in DFT. A path, or another reaction altogether, may exist.", "zero_point_terms": "They are harmonic, from the vibrations of 9 atoms at and around the reacting bonds, with all the others held. Each is for r²SCAN+rVV10's own states, and needn't suit a method whose value is between others.", "warnings": "The optimiser's points go through the program's interface for dynamics, which can warn of a trajectory's energy whenever the search jumps to an unrelated structure. A real change of electronic state at a given structure shows against its single point, and is then listed as a doubt."}, "known_errors": ["This sort of step hasn't been checked against measurements. Where 17 of our saddles' energies from the gas were set against experiments, mostly for small molecules on silicon and metals, r²SCAN+rVV10 was off by 0.38 eV on average (70% of their mean size), and too low in 16. On the same structures the error was 0.30 eV (55%) in rev-vdW-DF2, 0.28 eV (51%) in RPBE.", "In 97 random steps of this kind, searched with one potential, a second search with twice the tries found a path more than 0.1 eV lower, or one with no barrier, in 16, where barriers averaged 0.9 eV. Three slower ones hadn't ended, and neither search can find a mechanism that wasn't among its routes.", "On our structures, mostly of non-metals, VASP's single points repeated 133 of r²SCAN+rVV10's barriers to 0.008 eV on average (1% of their mean size), and 159 reaction energies to 0.012 eV (1%). A finer k-mesh moved such values by under 0.01 eV on average (under 1%), and by 0.17 eV at most.", "Energies are electronic ones, extrapolated to no smearing, with no zero-point, thermal or entropy terms and no spin–orbit coupling. They hold for this slab and coverage, and the slab's size wasn't varied for this case."], "doubts": ["Some of these results are doubtful; see the notes after them."], "reacting_bonds": {"where_the_product's_search_began": "at the grafted Si", "bonds_to_form": ["Si159–N163"], "bonds_to_break": ["Si159–H160"]}, "outcome": "No path for this step was found, so the barrier is unknown. One search ended thus: “The path has a hump, at which no saddle was found.” The product is the lowest that a separate search with the potential found, relaxed by DFT.", "values": [{"quantity": "barrier", "definition": "No path was found.", "eV": null}, {"quantity": "reaction energy", "definition": "The energy of the products apart less that of the reactants apart. It's negative where the step releases energy.", "eV": {"r²SCAN+rVV10": -0.78, "HSE06-D3(BJ)": -0.87, "rev-vdW-DF2": -0.74, "RPBE": -0.45, "ωB97M-V": -0.88}, "agreement": "The slab's 4 methods with dispersion agree on the sign, and span 0.14 eV, or 18% of r²SCAN+rVV10's value. RPBE, without dispersion, has the same sign as r²SCAN+rVV10.", "zero_point_term_to_add_eV": {"r²SCAN+rVV10": -0.02}}], "states": {"about": "All of these are r²SCAN+rVV10's, unless a key names another method. An atom's number is its place in the cell, and a bonded neighbour is any atom within about 1.3 times the sum of the covalent radii, which at a saddle can be a mere contact. Stiff vibrations are the harmonic ones above 1300 cm⁻¹, of the atoms around the reacting bonds alone. Atoms' moments are Hirshfeld's. A slab's gap and edges are those of the whole thin slab at its k-points, surface states and underside included, so they aren't the material's own. Where a molecule has no bound empty level, its LUMO is a state of its box. The dipole is the whole cell's, and is positive where its positive end is on top.", "in_order": [{"state": "the surface before the step", "is": "a minimum", "lengths_Å": {"Si159–H160": 1.47}, "stiff_vibrations_per_cm": [2260, 3221], "bonded_neighbours_Å": {"Si159": "H160 1.47, N134 1.67, Cl162 2.05, Cl161 2.07", "H160": "Si159 1.47"}, "bader_charges_e": {"Si159": 3.03, "H160": -0.69}, "gap_eV": {"r²SCAN+rVV10": 4.06, "HSE06-D3(BJ)": 4.57}, "band_edges_from_the_vacuum_eV": {"r²SCAN+rVV10": {"highest_filled": -4.85, "lowest_empty": -0.79}, "HSE06-D3(BJ)": {"highest_filled": -5.44, "lowest_empty": -0.88}}, "dipole_e_Å": 0.26}, {"state": "the arriving gas", "is": "a molecule of NH₂", "stiff_vibrations_per_cm": [1533, 3361, 3453], "bonded_neighbours_Å": {"N163": "H164 1.03, H165 1.03"}, "bader_charges_e": {"N163": -0.67}, "moments_muB": {"molecule": 1.0, "N163": 0.9}, "homo_lumo_gap_eV": {"r²SCAN+rVV10": 3.94, "HSE06-D3(BJ)": 5.17}}, {"state": "the surface after the step", "is": "a minimum", "lengths_Å": {"Si159–N163": 1.7}, "stiff_vibrations_per_cm": [1577, 3182, 3540, 3636], "bonded_neighbours_Å": {"Si159": "N134 1.67, N163 1.70, Cl162 2.07, Cl161 2.07", "N163": "H164 1.01, H165 1.01, Si159 1.70"}, "bader_charges_e": {"Si159": 3.13, "N163": -1.57}, "gap_eV": {"r²SCAN+rVV10": 3.86, "HSE06-D3(BJ)": 4.37}, "band_edges_from_the_vacuum_eV": {"r²SCAN+rVV10": {"highest_filled": -4.64, "lowest_empty": -0.78}, "HSE06-D3(BJ)": {"highest_filled": -5.24, "lowest_empty": -0.86}}, "dipole_e_Å": 0.44}, {"state": "the leaving gas", "is": "an atom of H", "bonded_neighbours_Å": {"H160": "none"}, "bader_charges_e": {"H160": 0.0}, "moments_muB": {"molecule": 1.0, "H160": 1.0}}]}, "structures": {"about": "Positions in Å of the reacting groups and the atoms that hold them, with the vacuum along +z. The slab is periodic in its plane, so two bonded atoms may be printed a cell apart. The minima and saddles are r²SCAN+rVV10's.", "the surface before the step": "N134 1.99 8.88 14.39; Si159 2.18 9.28 16.00; H160 3.23 10.28 16.26; Cl161 0.47 10.06 16.88; Cl162 2.66 7.58 17.04", "the surface after the step": "N134 1.94 8.88 14.41; Si159 2.07 9.17 16.04; Cl161 1.81 7.34 16.99; Cl162 3.93 9.81 16.69; N163 1.01 10.39 16.59; H164 1.11 10.74 17.53; H165 0.03 10.32 16.33"}, "notes_on_the_results": {"doubts": ["One of the potential's lowest adsorbed complexes reacted as DFT relaxed it, by this step or another, so there may be a way with no barrier, or a deeper well before the saddle."]}, "run_times": ["search for the lowest product with the learned potential PET-MAD and D3(BJ), 2 runs (164 to 165 atoms): 471 to 522 s each on 16 vCPUs (AMD EPYC, Intel Xeon).", "first guesses at the step's saddles with the learned potential PET-MAD and D3(BJ) (164 atoms): 552 s on 16 vCPUs (Intel Xeon).", "relaxations with a learned potential, and not DFT (162 atoms): 59 s on one shared H100.", "checks of the proposed structures with the learned potential PET-MAD and D3(BJ) (164 atoms): 31 s on 8 vCPUs (AMD EPYC).", "r²SCAN+rVV10 relaxation in our DFT code, with the learned potential PET-MAD choosing the steps, 15 runs (159 to 165 atoms): 33 to 1,127 s each on 16 vCPUs (AMD EPYC, Intel Xeon).", "r²SCAN+rVV10 single point in our DFT code, with a search for lower electronic states, 24 runs (159 to 165 atoms): 44 to 419 s each on 16 vCPUs (AMD EPYC, Intel Xeon, Intel Xeon 6975P-C).", "r²SCAN+rVV10 relaxation of a molecule in our DFT code, with the learned potential PET-MAD choosing the steps, 3 runs (1 to 5 atoms): 20 to 35 s each on 8 vCPUs (AMD EPYC).", "r²SCAN+rVV10 single point of a molecule in our DFT code, with a search for lower electronic states, 3 runs (1 to 5 atoms): 20 to 34 s each on 8 vCPUs (AMD EPYC).", "search for the step's paths with the learned potential PET-MAD and D3(BJ) (165 atoms): 14,214 s on 16 vCPUs (AMD EPYC).", "r²SCAN+rVV10 search for saddles and their ends in our DFT code, with the learned potential PET-MAD choosing the steps, 2 runs (165 atoms): 5,684 to 16,337 s each on 16 vCPUs (AMD EPYC, Intel Xeon).", "rev-vdW-DF2 single point of a molecule in our DFT code, with a search for lower electronic states, 2 runs (1 to 3 atoms): 10 to 13 s each on 8 vCPUs (AMD EPYC).", "RPBE single point of a molecule in our DFT code, with a search for lower electronic states, 2 runs (1 to 3 atoms): 7 to 11 s each on 8 vCPUs (AMD EPYC).", "HSE06-D3(BJ) single point of a molecule in our DFT code, with a search for lower electronic states, 2 runs (1 to 3 atoms): 8 to 11 s each on 8 vCPUs (AMD EPYC).", "ωB97M-V single point of a molecule in our DFT code, with a search for lower electronic states, 2 runs (1 to 3 atoms): 18 to 111 s each on 8 vCPUs (AMD EPYC, Intel Xeon).", "rev-vdW-DF2 single point in our DFT code, with a search for lower electronic states, 5 runs (162 to 165 atoms): 42 to 177 s each on 16 vCPUs (AMD EPYC, Intel Xeon).", "RPBE single point in our DFT code, with a search for lower electronic states, 5 runs (162 to 165 atoms): 31 to 157 s each on 16 vCPUs (AMD EPYC, Intel Xeon).", "HSE06-D3(BJ) single point in our DFT code, with a search for lower electronic states (162 atoms): 18 s on one H200.", "ωB97M-V single point in our DFT code, with a search for lower electronic states, 3 runs (162 to 164 atoms): 23 to 29 s each on one H100.", "HSE06-D3(BJ) single point in our DFT code, with a search for lower electronic states, 4 runs (162 to 165 atoms): 13 to 18 s each on one H100.", "r²SCAN+rVV10 force constants by finite differences in our DFT code, 11 runs (162 to 165 atoms): 284 to 1,118 s each on 16 vCPUs (AMD EPYC, Intel Xeon).", "r²SCAN+rVV10 force constants by finite differences in our DFT code, 2 runs (1 to 3 atoms): 24 to 62 s each on 8 vCPUs (AMD EPYC).", "rev-vdW-DF2 single points on 7 structures in our DFT code, with a search for lower electronic states (165 atoms): 459 s on 16 vCPUs (AMD EPYC).", "RPBE single points on 7 structures in our DFT code, with a search for lower electronic states (165 atoms): 269 s on 16 vCPUs (AMD EPYC).", "HSE06-D3(BJ) single points on 7 structures in our DFT code, with a search for lower electronic states (165 atoms): 113 s on one H100."]}